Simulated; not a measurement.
{"formula": "Rb6CaI8", "space_group": "R-3", "property": "lattice thermal conductivity", "of": {"temperature_K": 300}, "method": {"name": "the phonons' Boltzmann equation with three-phonon, four-phonon and isotope scattering, and wave-like tunnelling between branches, on forces from r²SCAN+rVV10", "program": "The DFT code, phono3py 4.13 and FourPhonon 1.3, with our own scripts for the force constants", "known_error": "In our tests near 300 K, some in PBEsol, crystals that were too anharmonic for this method or had imaginary modes came out at 0.3 to 4 times the measured value."}, "notes": ["The crystal is taken as perfectly ordered, and any mixing of its elements on one kind of site, as in a solid solution, would usually lower the conductivity, and greatly if their masses differ widely.", "An element's sites are numbered in the order in which the structure lists them.", "Wavevectors q are in the reciprocal axes of the conventional cell.", "The values leave out spin–orbit coupling.", "The remaining notes are on the crystal's structure and ground state.", "The gap of a halide in r²SCAN+rVV10 is typically 25 to 35% too narrow, by our tests.", "With spin–orbit coupling a gap in r²SCAN+rVV10 is usually too narrow, so it needn't be nearer the real one than the gap without."], "caution": "Some of these results are doubtful; see the notes after them.", "structure": {"cell": {"a": 10.614, "c": 21.148}, "sites": [["Rb", "18f", 0.0157, 0.4044, 0.9207], ["Ca", "3a", 0, 0, 0], ["I", "6c", 0, 0, 0.3425], ["I", "18f", 0.008, 0.2475, 0.0849]], "relaxed_in": "r²SCAN+rVV10", "starting_structure": "a calculated one from the Alexandria database"}, "values": {"conductivity_W_per_m_K": null}, "ground_state": {"method": "r²SCAN+rVV10", "program": "dft", "energy_above_hull_meV_per_atom": 24, "magnetic_order": "none"}, "notes_on_the_results": {"notes": ["The conductivity isn't settled, since in displacements as large as thermal motion's at 300 K the cubic forces are 30.3% of the harmonic ones, and we trust force constants of the lattice at rest only up to 30%. Its phonons' widths are on average 5.0% of their frequencies. The fitted force constants give no imaginary phonon.", "The solution itself came to 0.40 W/(m K), as a mean over directions. That and the figures below may be far off, and count as no values. In our tests, crystals that were too anharmonic mostly came out at 0.4 to 0.9 times their measured conductivities, but CuI at 4 times. The force constants were fitted to the forces in 92 randomly displaced supercells, with Born charges found by perturbation theory with r²SCAN.", "By direction, the solution came to 0.46 W/(m K) in the plane of a and b, and 0.29 along c.", "The heat capacity is 0.89 MJ/(m³ K). In displacements as large as classical thermal motion's, the cubic forces are 30% of the harmonic ones. The strongest bonds set that figure, which says little of a loosely held atom. Over all the modes, most of which carry little heat, the phonons' widths are on average 5.0% of their frequencies. Four-phonon collisions make 12% of the scattering of those that carry the heat.", "Half of the heat is carried by phonons below 17 cm⁻¹, and nine tenths below 56, in a spectrum that reaches 183 and whose widest gap runs from 100 to 161. Half is carried by free paths of over 10 nm, in modes that hold 1.2% of the heat capacity. Half is carried by phonons that are faster than 1.2 km/s, and half by those that live longer than 7.2 ps. These medians follow whichever modes still carry the heat, so more scattering can raise them.", "By frequency, in steps of 10 cm⁻¹ from zero, the shares of the heat are 17, 39, 20, 7, 5, 5 and 3%, with 5% above 70. By branch, counted from the lowest at each wavevector, the first 6 carry 31, 24, 20, 4, 2 and 1%, and the other 39 together 19%.", "These are the 8 modes with the largest shares of the heat on this mesh of 441 wavevectors, each with its number of equivalent wavevectors, its frequency, speed and lifetime, and their joint share: branch 3 at q = (1/7, 0, 0), ×6, 13 cm⁻¹, 2.5 km/s, 14 ps, 4.6%; branch 1 at q = (1/7, 0, 0), ×6, 4 cm⁻¹, 0.88 km/s, 110 ps, 4.4%; branch 2 at q = (1/7, 0, 0), ×6, 8 cm⁻¹, 1.5 km/s, 24 ps, 2.8%; branch 3 at q = (1/7, 0, 1/3), ×6, 16 cm⁻¹, 2.0 km/s, 14 ps, 2.7%; branch 3 at q = (0, 1/7, 1/3), ×6, 16 cm⁻¹, 2.1 km/s, 14 ps, 2.7%; branch 1 at q = (0, 1/7, 1/3), ×6, 9 cm⁻¹, 1.4 km/s, 22 ps, 1.9%; branch 1 at q = (1/7, 0, 1/3), ×6, 9 cm⁻¹, 1.4 km/s, 20 ps, 1.8%; branch 3 at q = (0, 0, 1/3), ×2, 13 cm⁻¹, 2.5 km/s, 13 ps, 1.6%. The modes nearest Γ also stand for the longer waves that the mesh misses, so their shares, and those of the lowest frequencies, depend on the mesh.", "It would be 11% higher without four-phonon scattering, the same with one isotope of each element, and the same by relaxation times, which treat every collision as resisting the flow. Tunnelling between modes gives 31% of it, or 0.12 W/(m K), which is left out of the shares of the heat above. Our own correction for the longest sound waves, which phono3py's mesh samples poorly, gives 9% of the conductivity. In grains of 100 nm, whose walls scatter every phonon, it is 0.36 W/(m K), or 90% as much. That includes 0.12 W/(m K) of tunnelling, which was calculated again with the walls' scattering added to the modes' widths. Of the heat in those grains, tunnelling aside, half is carried below 20 cm⁻¹ and nine tenths below 59, and the lowest three branches carry 71%. With tunnelling, the conductivity within such a grain is 0.42 W/(m K) along a, 0.42 along b and 0.25 along c. Tunnelling isn't calculated again for the mean values without four-phonon scattering and with one isotope of each element, but is held at 0.12 W/(m K).", "By the fitted force constants, the lowest optical mode at Γ is 34 cm⁻¹, with 73% of its kinetic energy on I (69% on I1) and 27% on Rb; and the lowest mode of the waves that double the cell, at q = (0, 0, 3/2), is 12 cm⁻¹, moving the atoms mostly perpendicular to c, with 66% of its kinetic energy on I (49% on I2 and 17% on I1) and 31% on Rb. Under 40 cm⁻¹ the fit can be off by tens of cm⁻¹, and can hide a weak instability. A mode can be low because its atoms are heavy, so these shares needn't show which atom is held most loosely.", "At 300 K its phonons are strongly damped. Heat then also shifts their frequencies, which is left out, and can change the value by a third or more.", "A separate calculation of its harmonic spectrum, by frozen waves, found no imaginary mode at its own wavevectors."]}, "run_times": {"this_property": ["Drawing of randomly displaced supercells: 3 s on 4 vCPUs (Intel Xeon).", "r²SCAN+rVV10 single point, 96 runs: from 5 s (45 atoms, 2 k-points) to 52 s (75 atoms, 4 k-points) on 16 vCPUs, summing to 27 min.", "r²SCAN DFPT permittivity and Born charges with their ground state (15 atoms, 3×3×3 k-mesh, further k-points of its own for the field's response): 20 s on 16 vCPUs (AMD EPYC).", "phono3py and FourPhonon, phonon Boltzmann transport with three-phonon scattering and randomly sampled four-phonon processes, after a fit of force constants to given forces (15 atoms, 441 three-phonon q-points): 5.1 min on 16 vCPUs (AMD EPYC).", "Together these used 8.6 vCPU-hours."]}}